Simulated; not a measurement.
{"formula": "CdSiP2", "space_group": "I-42d", "property": "the phonon spectrum, its stability, and the vibrational entropy and zero-point energy", "method": {"name": "harmonic phonons, starting from the crystal as relaxed in r²SCAN", "program": "dft", "settings": {"functional": "r2SCAN"}, "run_in": "r²SCAN", "as_run": ["Harmonic phonons with r²SCAN, by frozen waves at 4 distinct wavevectors, interpolated by phonopy from a superlattice that is at least 11 Å across. The LO–TO splitting is from Born charges and ε∞ found by perturbation theory with r²SCAN."], "by_quantity": ["standard entropy: r²SCAN, harmonic, at 298 K", "heat capacity: r²SCAN, harmonic, at constant volume, at 298 K", "highest phonon at Γ without LO–TO splitting: r²SCAN, harmonic"], "in_general": "Force constants come from frozen waves, after relaxing the crystal again if the functional is another, and the LO–TO splitting from Born charges. Anharmonicity is left out, so a structure that heat keeps stable can have imaginary modes. Soft modes depend strongly on the cell, and therefore on the functional. Nine in ten simple crystals' entropies lie within 6% of measured ones (76 tests; CRC Handbook; Robie and Hemingway, 1995). The DFT code gives the forces and Born charges. Our own scripts find the force constants and frequencies at the calculated wavevectors. phonopy interpolates between them, and the scripts sum over its modes."}, "notes": ["Harmonic phonons with r²SCAN, by frozen waves at 4 distinct wavevectors, interpolated by phonopy from a superlattice that is at least 11 Å across. The LO–TO splitting is from Born charges and ε∞ found by perturbation theory with r²SCAN.", "Dispersion: every mode's frequency in cm⁻¹ along three lines from Γ, in the reciprocal axes of the conventional cell, up to the wave that doubles the primitive cell. A point with * is interpolated. At ζ = 0 the modes have the field of a long wave along that line."], "values": {"has_no_imaginary_phonon_by_r²SCAN": true, "lowest_optical_phonon_at_Γ_(negative_if_imaginary)_by_r²SCAN_in_cm⁻¹": 69, "highest_phonon_at_Γ_without_the_LO_shift_by_r²SCAN_in_cm⁻¹": 478, "lowest_phonon_among_the_waves_that_double_the_cell_(negative_if_imaginary)_by_r²SCAN_in_cm⁻¹": 58, "most_imaginary_phonon_(negative_or_0_if_there_is_none)_by_r²SCAN_in_cm⁻¹": 0, "top_of_the_phonon_spectrum_by_r²SCAN_in_cm⁻¹": 503, "mean_phonon_frequency_by_r²SCAN_in_cm⁻¹": 264, "ratio_of_the_lowest_phonon_gap's_upper_edge_to_its_lower_(1_if_there_is_no_gap)_by_r²SCAN": 1.02, "zero-point_energy_by_r²SCAN_in_meV_per_atom": 49.1, "vibrational_entropy_at_298_K_by_r²SCAN_in_J/(K·mol_of_atoms)": 26.3, "harmonic_heat_capacity_at_298_K_by_r²SCAN_in_J/(K·mol_of_atoms)": 21.2}, "structure": {"cell": {"a": 5.696, "c": 10.476}, "sites": [["Cd", "4a", 0, 0, 0], ["Si", "4b", 0, 0, 0.5], ["P", "8d", 0.2963, 0.25, 0.125]], "relaxed_in": "r²SCAN", "starting_structure": "a calculated one from the Open Quantum Materials Database"}, "notes_on_the_results": {"notes": ["Stability: no mode is imaginary at the wavevectors that were calculated, and the interpolation finds none between them, though it can miss a weak instability to a uniform strain.", "At Γ the optical modes are at 69 (×2), 88, 110, 154 (×2), 250 (×2), 279 (×2), 295, 296, 315, 322, 382, 442, 447 (×2), 478 and 478 (×2) cm⁻¹. That is without the field of a longitudinal wave, with which the highest is 503 cm⁻¹. No mode elsewhere is higher.", "On the zone's boundary, where a wave doubles the cell, the lowest mode at each point is 58 cm⁻¹ at q = (0, 0, 1), 59 cm⁻¹ at q = (1/2, 1/2, 0) and 62 cm⁻¹ at q = (1/2, 0, 1/2). The softest has 85% of its kinetic energy on Cd and 15% on P, and moves the atoms mostly perpendicular to c. Cd moves furthest. Here q is in the reciprocal axes of the conventional cell.", "Branches, with each element's share of their kinetic energy: 16 from 0 to 315 cm⁻¹ (47% P, 37% Cd, 16% Si); 2 from 322 to 382 cm⁻¹ (95% P); 6 from 437 to 503 cm⁻¹ (56% Si, 44% P). The widest gap between them spans 55 cm⁻¹. The lowest gap runs from 315 to 322 cm⁻¹, and the frequency of its upper edge is 1.02 times that of its lower edge.", "The mean frequency is 264 cm⁻¹. By element it is 101 for Cd, 350 for Si and 303 for P. At 298 K the root-mean-square displacement along one axis, averaged over all directions, is 0.108 Å for Cd, 0.081 Å for Si and 0.086 Å for P.", "The zero-point energy is 49.1 meV per atom, and the vibrational free energy, with it, is 9 meV per atom at 298 K, −101 at 600 K and −304 at 1000 K. At 298 K the entropy is 26.3 and the heat capacity at constant volume 21.2 J/(K·mol of atoms), which is 85% of 3R. These leave out anharmonicity and thermal expansion.", "Along (ζ, 0, 0), ζ = 0: 0 (×3), 69, 70, 88, 110, 154, 159, 250, 252, 279, 284, 295, 296, 315, 322, 382, 442, 447, 449, 478, 478, 503; ζ = 1/4*: 44, 48, 70, 72, 78, 90, 121, 156, 157, 236, 248, 268, 277, 299, 302, 313, 327, 376, 440, 449, 454, 473, 484, 500; ζ = 1/2*: 59, 70, 71, 79, 95, 105, 144, 161, 176, 220, 242, 258, 261, 290, 305, 305, 341, 368, 443, 452, 465, 475, 485, 494; ζ = 3/4*: 61, 67, 74, 75, 84, 87, 153, 158, 208, 214, 245, 250, 265, 276, 298, 301, 352, 361, 460, 465, 475, 476, 478, 486; ζ = 1: 58 (×2), 74 (×2), 77 (×2), 152 (×2), 212 (×2), 250 (×2), 274 (×2), 295 (×2), 357 (×2), 471 (×2), 476 (×2), 480 (×2).", "Along (ζ, ζ, 0), ζ = 0: as above; ζ = 1/8*: 33, 36, 55, 70, 73, 88, 115, 156, 157, 242, 250, 274, 277, 297, 302, 315, 325, 379, 441, 450, 450, 476, 479, 502; ζ = 1/4*: 56, 60, 64, 71, 90, 95, 130, 155, 161, 229, 248, 266, 271, 293, 306, 314, 333, 375, 442, 452, 457, 476, 482, 496; ζ = 3/8*: 59, 62, 70, 73, 80, 89, 145, 160, 181, 219, 254, 262, 272, 285, 301, 307, 348, 371, 449, 455, 462, 478, 483, 485; ζ = 1/2: 59 (×2), 68 (×2), 81 (×2), 154 (×2), 206 (×2), 259 (×2), 280 (×2), 298 (×2), 362 (×2), 456 (×2), 470 (×2), 482 (×2).", "Along (0, 0, ζ), ζ = 0: 0 (×3), 69 (×2), 88, 112, 154 (×2), 250 (×2), 279 (×2), 295, 312, 315, 322, 382, 442, 447 (×2), 478 (×2), 501; ζ = 1/4*: 24 (×2), 41, 70 (×2), 86, 116, 153 (×2), 251 (×2), 278 (×2), 295, 306, 308, 327, 380, 447, 450 (×2), 478 (×2), 500; ζ = 1/2*: 44 (×2), 66, 71 (×2), 82, 136, 152 (×2), 251 (×2), 276 (×2), 283, 293, 303, 335, 375, 458 (×2), 458, 478 (×2), 496; ζ = 3/4*: 56 (×2), 73, 74 (×2), 77, 152 (×2), 172, 250, 250 (×2), 275 (×2), 293, 298, 346, 367, 466 (×2), 470, 477 (×2), 489; ζ = 1: 58 (×2), 74 (×2), 77 (×2), 152 (×2), 212 (×2), 250 (×2), 274 (×2), 295 (×2), 357 (×2), 471 (×2), 476 (×2), 480 (×2)."]}, "run_times": {"this_calculation": ["r²SCAN single point, 9 runs (8 atoms, 128 k-points): 15 to 31 s each on 4 vCPUs (Intel Xeon), summing to 3.6 min.", "r²SCAN single point, 23 runs (16 atoms, 64 k-points): 9 to 55 s each on 16 vCPUs (Intel Xeon), summing to 5.7 min.", "r²SCAN DFPT permittivity and Born charges with their ground state (8 atoms, 5×5×5 k-mesh, 6×6×6 k-mesh for the field's response in a reduced basis): 2.0 min on 16 vCPUs (Intel Xeon).", "phonopy, phonon spectrum and thermal properties from given force constants (8 atoms): 2 s on 4 vCPUs (Intel Xeon).", "phonopy, phonon dispersion from given force constants (8 atoms): 1 s on 4 vCPUs (Intel Xeon).", "Together these used 2.3 vCPU-hours."]}}